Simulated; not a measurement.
{"material": "Fm-3m VN(100) on Pm-3m PrCd(100)", "family": "joints between two conductors", "design": {"substrate": "PrCd", "film": "VN", "fit": 1}, "method": "One abrupt interface between two stoichiometric slabs in vacuum, at 0 K, with the film strained to the substrate. Indices are on the axes of each space group's standard setting. Each crystal was relaxed beforehand in r²SCAN+rVV10 in VASP. The learned potential PET-MAD ranked its faces and endings, and with D3 chose the arrangement, and but for magnetic metals and some other magnets set the film's thinning and inner displacements and each slab's far face, which DFT holds as they are. r²SCAN+rVV10 in our DFT code (PAW, 480 eV, dipole correction) relaxed up to 6 Å on each side of the interface, and the same atoms of each slab alone, for up to three pairs of endings. The values are those of the pair with the highest work of separation less the cost of its two cuts, which is the potential's less what the bare slabs gain in DFT.", "check_against_measurements": {"summary": "The works were compared with published values for 30 pairs. The 6 pairs of solid elements, whose values rest on estimated surface energies, were 0.27 J/m² off (root mean square), but the 24 of a metal on a carbide, nitride or boride, mostly measured as liquid drops and then raised by 28% (the median by which the solid metals' calculated surface energies exceed their liquids' measured surface tensions), were 1.3 J/m² too high on average, and their differences hardly beat predicting none (1.15 against 1.26 J/m²). The work functions of 41 faces, nearly all of elements, were 0.31 eV off, and 0.11 eV too low on average. Works between other compounds, and the distance, are unchecked. About a fifth of the library was added after this comparison: most of its magnets, ordered alloys and semimetals, every crystal of over 24 atoms, and those with Pr, Nd or a noble gas.", "properties": {"work of separation": {"bar": "missed, with an error in a change of 1.18 J/m², against a bar of 0.45 and 1.44 for predicting no change", "least_change_taken_as_resolved": "1.45 J/m²"}, "contact potential": {"bar": "missed, with an error in a change of 0.41 eV, against a bar of 0.30 and 0.82 for predicting no change", "least_change_taken_as_resolved": "0.45 eV"}}}, "warnings": ["VN is taken to have no magnetic order, and so has no spin here, whether or not r²SCAN would give it a moment.", "The 4f electrons of Pr are held in the core, as for a trivalent atom, by pslibrary's PAW files with an added f projector that was set by agreement with VASP.", "Nothing tests how far the two crystals would react in time, or whether this interface could be grown. Other faces, endings or oxygen contents can give very different values."], "substrate": {"formula": "PrCd", "space_group": "Pm-3m", "lattice_lengths_A": [3.85, 3.85, 3.85], "face": "(100)", "cells_in_the_ending": 1, "outer_planes_before_relaxing": "Pr, Cd at 1.9 Å", "on_the_relaxed_bare_face": "each element's outermost atom lies at a depth of 0.0 Å for Pr and 1.7 Å for Cd", "bare_work_function_eV": 2.9}, "film": {"formula": "VN", "space_group": "Fm-3m", "lattice_lengths_A": [4.099, 4.099, 4.099], "face": "(100)", "cells_in_the_ending": 1, "outer_planes_before_relaxing": "VN, VN at 2.0 Å", "on_the_relaxed_bare_face": "each element's outermost atom lies at a depth of 0.0 Å for N and 0.3 Å for V", "note": "The lattice lengths are the unstrained crystal's, and the bare levels the strained film's.", "bare_work_function_eV": 3.77}, "fit": "9 cells of VN(100) on 5 of PrCd(100), with [01-1] along [012], in 74.1 Å² and 138 atoms; the film is strained by −1.0% and −1.0% in the plane and +0.8% along its normal", "values": {"work_of_separation_J_per_m2": 2.14, "shortest_distance_across_A": 2.45, "contact_potential_eV": 0.87}, "standard_errors": {}, "definitions": {"work_of_separation_J_per_m2": "The energy to part the interface into two relaxed slabs, with the film still strained.", "shortest_distance_across_A": "The shortest distance between an atom of the substrate and one of the film.", "contact_potential_eV": "The film's work function less the substrate's, on the bare faces that join."}, "search": ["the learned potential PET-MAD, with D3's dispersion, relaxed 32 placings of 2 pairs of endings, and has a work of separation of 2.19 J/m² for this one", "PrCd ends, before relaxing and in one cell of its face, in Pr, Cd at 1.9 Å", "VN ends, before relaxing and in one cell of its face, in VN, VN at 2.0 Å", "the potential has no spin, and was given La in place of Pr"], "other_endings": ["in the same DFT with PrCd ending in Cd, Pr at 1.9 Å, which ranks 1.07 J/m² behind: contact potential −0.21 eV and work of separation 1.10 J/m², with a bare work function of 3.99 eV for PrCd and N–Cd nearest across (its joined cell's furthest atom, of Cd, moved 1.01 Å; less sure, for a slab that may have changed form)"], "bonding": "shortest distance across 2.45 Å (N–Pr, the film's atom first); contacts within 1.17 times their covalent radii and 0.7 Å of both atoms' shortest: N–Pr 13.5 per nm² at 2.45–3.15 Å, V–Pr 6.7 per nm² at 2.74–3.06 Å", "structure": {"cell_A": [[3.85, 7.699, 0.0], [-7.699, 3.85, 0.0], [0.0, 0.0, 35.84]], "symbols": "Cd Pr Cd Pr Cd Pr Cd Pr Cd Pr Cd Pr Cd Pr Cd Pr Cd Pr Cd Pr Cd Pr Cd Pr Cd Pr Cd Pr Cd Pr V N V N V N V N V N V N V N V N V N V N V N V N V N V N V N V N V N V N V N V N V N V N V N V N V N V N V N V N V N V N V N V N V N V N V N V N V N V N V N V N V N V N V N V N V N V N V N V N V N V N V N V N V N V N", "substrate_atoms": 30, "positions_from_the_learned_potential_A": [[-1.92, 5.77, 6.54], [-3.85, 3.84, 8.41], [-1.92, 5.77, 10.41], [-3.87, 3.88, 12.43], [-1.79, 5.71, 14.43], [-4.02, 4.02, 16.42], [-1.92, 9.62, 6.54], [-3.85, 7.69, 8.41], [-1.92, 9.62, 10.41], [-3.83, 7.67, 12.43], [-1.92, 9.63, 14.4], [-3.67, 7.55, 16.42], [-5.77, 5.77, 6.54], [-3.85, 11.54, 8.41], [-5.77, 5.77, 10.41], [3.82, 7.68, 12.43], [-5.9, 5.85, 14.43], [3.68, 7.53, 16.41], [1.93, 5.77, 6.54], [0.0, 3.84, 8.41], [1.93, 5.77, 10.41], [0.0, 3.85, 12.35], [1.86, 5.64, 14.43], [0.0, 3.85, 16.5], [-1.92, 1.92, 6.54], [0.0, 7.69, 8.41], [-1.92, 1.92, 10.41], [0.03, 7.72, 12.43], [-1.86, 2.07, 14.43], [0.17, 7.88, 16.42], [-1.75, 9.55, 29.04], [-6.23, 3.78, 29.3], [-3.66, 8.91, 27.24], [-1.73, 9.55, 27.11], [-1.74, 9.55, 25.07], [-3.67, 8.91, 25.07], [-3.89, 8.91, 23.14], [-1.94, 9.65, 23.0], [-1.91, 9.65, 20.89], [-3.83, 8.94, 21.03], [-3.81, 9.07, 19.07], [-1.93, 9.63, 18.67], [-4.31, 4.42, 29.04], [-4.95, 6.34, 29.3], [-6.23, 3.78, 27.24], [-4.3, 4.42, 27.11], [-4.31, 4.42, 25.07], [-6.23, 3.78, 25.07], [-6.53, 3.91, 23.16], [-4.53, 4.52, 22.99], [-4.55, 4.5, 20.82], [-6.44, 3.85, 21.04], [-6.35, 3.81, 19.07], [-4.48, 4.49, 18.8], [-3.03, 6.99, 29.04], [-3.67, 8.91, 29.3], [-4.94, 6.35, 27.24], [-3.02, 6.99, 27.11], [-3.02, 6.99, 25.07], [-4.95, 6.35, 25.07], [-5.17, 6.49, 23.14], [-3.21, 7.02, 22.99], [-3.13, 7.01, 20.82], [-5.11, 6.43, 20.98], [-5.31, 6.37, 19.0], [-3.23, 7.07, 18.8], [0.82, 8.27, 29.04], [-3.67, 2.5, 29.3], [-1.09, 7.63, 27.24], [0.83, 8.27, 27.11], [0.83, 8.27, 25.07], [-1.1, 7.63, 25.07], [-1.36, 7.76, 23.15], [0.62, 8.37, 22.99], [0.65, 8.41, 20.83], [-1.26, 7.71, 21.04], [-1.36, 7.75, 19.07], [0.64, 8.33, 18.8], [-1.75, 3.14, 29.04], [-2.38, 5.06, 29.3], [-3.66, 2.5, 27.24], [-1.73, 3.14, 27.11], [-1.74, 3.14, 25.07], [-3.67, 2.5, 25.07], [-3.88, 2.66, 23.15], [-1.92, 3.17, 22.98], [-1.92, 3.18, 20.83], [-3.85, 2.6, 21.04], [-3.92, 2.5, 19.07], [-1.96, 3.28, 18.65], [-0.46, 5.7, 29.04], [-1.1, 7.63, 29.3], [-2.38, 5.06, 27.24], [-0.45, 5.7, 27.11], [-0.46, 5.7, 25.07], [-2.38, 5.06, 25.07], [-2.61, 5.08, 23.14], [-0.66, 5.8, 22.98], [-0.65, 5.8, 20.84], [-2.58, 5.1, 20.98], [-2.39, 5.2, 19.0], [-0.57, 5.81, 18.65], [3.39, 6.99, 29.04], [-1.1, 1.21, 29.3], [1.47, 6.35, 27.24], [3.4, 6.99, 27.11], [3.39, 6.99, 25.07], [1.47, 6.35, 25.07], [1.23, 6.49, 23.14], [3.2, 7.02, 22.99], [3.21, 6.98, 20.83], [1.27, 6.45, 20.98], [1.34, 6.25, 19.0], [3.21, 7.08, 18.8], [0.82, 1.85, 29.04], [0.18, 3.78, 29.3], [-1.09, 1.21, 27.24], [0.83, 1.85, 27.11], [0.83, 1.85, 25.07], [-1.1, 1.21, 25.07], [-1.31, 1.23, 23.13], [0.63, 1.96, 22.98], [0.66, 1.93, 20.84], [-1.26, 1.25, 20.98], [-1.34, 1.47, 19.0], [0.57, 1.91, 18.65], [2.1, 4.42, 29.04], [1.47, 6.34, 29.3], [0.19, 3.78, 27.24], [2.12, 4.42, 27.11], [2.11, 4.42, 25.07], [0.18, 3.78, 25.07], [-0.09, 3.91, 23.15], [1.89, 4.52, 22.98], [1.94, 4.52, 20.83], [0.01, 3.86, 21.08], [-0.01, 3.86, 19.18], [1.95, 4.43, 18.65]], "relaxed_positions_A": [[-1.92, 5.77, 6.54], [-3.85, 3.84, 8.41], [-1.92, 5.77, 10.41], [-3.85, 3.87, 12.32], [-1.79, 5.7, 14.15], [-4.04, 4.01, 16.12], [-1.92, 9.62, 6.54], [-3.85, 7.69, 8.41], [-1.92, 9.62, 10.41], [-3.83, 7.67, 12.32], [-1.92, 9.63, 14.14], [-3.65, 7.54, 16.12], [-5.77, 5.77, 6.54], [-3.85, 11.54, 8.41], [-5.77, 5.77, 10.41], [3.83, 7.69, 12.33], [-5.9, 5.84, 14.14], [3.69, 7.5, 16.12], [1.93, 5.77, 6.54], [0.0, 3.84, 8.41], [1.93, 5.77, 10.41], [0.01, 3.85, 12.2], [1.86, 5.64, 14.14], [0.01, 3.85, 16.13], [-1.92, 1.92, 6.54], [0.0, 7.69, 8.41], [-1.92, 1.92, 10.41], [0.03, 7.71, 12.33], [-1.85, 2.06, 14.15], [0.16, 7.89, 16.12], [-1.93, 9.62, 28.78], [-6.42, 3.85, 29.04], [-3.85, 8.98, 26.97], [-1.92, 9.62, 26.85], [-1.93, 9.62, 24.81], [-3.85, 8.98, 24.81], [-3.87, 8.99, 22.83], [-1.93, 9.63, 22.73], [-1.93, 9.63, 20.64], [-3.85, 8.99, 20.71], [-3.79, 9.04, 18.78], [-1.94, 9.63, 18.41], [-4.5, 4.49, 28.78], [-5.14, 6.42, 29.04], [-6.41, 3.85, 26.97], [-4.49, 4.49, 26.85], [-4.49, 4.49, 24.81], [-6.42, 3.85, 24.81], [-6.43, 3.86, 22.83], [-4.5, 4.49, 22.71], [-4.48, 4.51, 20.55], [-6.42, 3.85, 20.7], [-6.36, 3.79, 18.78], [-4.47, 4.5, 18.48], [-3.22, 7.06, 28.78], [-3.85, 8.98, 29.04], [-5.13, 6.42, 26.97], [-3.2, 7.06, 26.85], [-3.21, 7.06, 24.81], [-5.14, 6.42, 24.81], [-5.13, 6.41, 22.84], [-3.22, 7.06, 22.71], [-3.23, 7.04, 20.55], [-5.15, 6.41, 20.66], [-5.3, 6.4, 18.69], [-3.24, 7.05, 18.48], [0.63, 8.34, 28.78], [-3.85, 2.57, 29.04], [-1.28, 7.7, 26.97], [0.65, 8.34, 26.85], [0.64, 8.34, 24.81], [-1.29, 7.7, 24.81], [-1.3, 7.68, 22.83], [0.63, 8.34, 22.72], [0.65, 8.33, 20.56], [-1.29, 7.71, 20.7], [-1.35, 7.78, 18.78], [0.64, 8.32, 18.48], [-1.93, 3.21, 28.78], [-2.57, 5.13, 29.04], [-3.85, 2.57, 26.97], [-1.92, 3.21, 26.85], [-1.93, 3.21, 24.81], [-3.85, 2.57, 24.81], [-3.83, 2.57, 22.83], [-1.93, 3.21, 22.7], [-1.97, 3.23, 20.56], [-3.86, 2.57, 20.7], [-3.93, 2.51, 18.77], [-1.96, 3.27, 18.35], [-0.65, 5.77, 28.78], [-1.29, 7.7, 29.04], [-2.56, 5.13, 26.97], [-0.64, 5.77, 26.85], [-0.64, 5.78, 24.81], [-2.57, 5.13, 24.81], [-2.58, 5.15, 22.84], [-0.65, 5.78, 22.71], [-0.63, 5.81, 20.57], [-2.56, 5.14, 20.66], [-2.41, 5.16, 18.7], [-0.59, 5.81, 18.35], [3.2, 7.06, 28.78], [-1.29, 1.28, 29.04], [1.29, 6.42, 26.97], [3.21, 7.06, 26.85], [3.21, 7.06, 24.81], [1.28, 6.42, 24.81], [1.3, 6.43, 22.84], [3.2, 7.06, 22.71], [3.18, 7.08, 20.55], [1.28, 6.41, 20.66], [1.3, 6.25, 18.69], [3.19, 7.09, 18.48], [0.63, 1.92, 28.78], [-0.0, 3.85, 29.04], [-1.28, 1.28, 26.97], [0.65, 1.92, 26.85], [0.64, 1.93, 24.81], [-1.29, 1.28, 24.81], [-1.29, 1.28, 22.84], [0.64, 1.93, 22.71], [0.62, 1.89, 20.57], [-1.3, 1.3, 20.66], [-1.31, 1.45, 18.7], [0.58, 1.9, 18.35], [1.92, 4.49, 28.78], [1.28, 6.42, 29.04], [0.0, 3.85, 26.97], [1.93, 4.49, 26.85], [1.92, 4.49, 24.81], [-0.0, 3.85, 24.81], [-0.03, 3.85, 22.82], [1.91, 4.49, 22.71], [1.95, 4.47, 20.57], [-0.01, 3.85, 20.76], [-0.01, 3.85, 18.87], [1.94, 4.43, 18.35]], "largest_force_eV_per_A": 0.06}, "run_times": ["structure search with the learned potential PET-MAD and D3 (138 atoms): 208 s on 16 vCPUs (Intel Xeon).", "r²SCAN+rVV10 relaxation of a slab in our DFT code, 3 runs (108 to 138 atoms): 416 to 1,274 s each on 16 vCPUs (Intel Xeon).", "r²SCAN+rVV10 single point of a slab in our DFT code, 2 runs (108 to 138 atoms): 101 to 323 s each on 16 vCPUs (Intel Xeon).", "r²SCAN+rVV10 relaxation of a slab in our DFT code (30 atoms): 208 s on 16 vCPUs (Intel Xeon).", "r²SCAN+rVV10 single point of a slab in our DFT code, 3 runs (30 to 138 atoms): 57 to 1,461 s each on 16 vCPUs (AMD EPYC, Intel Xeon).", "r²SCAN+rVV10 relaxation of a slab in our DFT code (30 atoms): 95 s on 16 vCPUs (AMD EPYC)."]}